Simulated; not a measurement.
{"material": "amorphous Y₀.₈Zn₀.₂O₁.₄ on GaN", "family": "amorphous insulators on GaN and silicon carbide", "design": {"channel": "GaN", "host": "Y", "guest": "Zn", "share": 0.2, "nitrogen": 0}, "what": "one cell of amorphous Y₀.₈Zn₀.₂O₁.₄", "formula": "Y36Zn9O63", "method": "Quenched from the melt with the learned potential PET-MAD, which also gave the vibrations, and relaxed with its cell in r²SCAN (our DFT code). The gap with vibrations is from one snapshot, so its difference from the gap at rest is noisy. A gap is at Γ. It passes over one filled level for every 20 anions, and up to as many empty ones that are spread over fewer than ten atoms. The optical permittivity is from r²SCAN in VASP.", "check_against_measurements": {"summary": "Barriers for holes were compared with 18 photoemission values from three groups, mostly of simple oxides on GaN. A change of insulator within one group's values was 0.63 eV off, against 1.03 eV for predicting no change, but among the metal oxides alone it was hardly better than predicting no change. Barriers for electrons failed the same check (1.6 eV off, no better than no change), and oxynitrides, the interface's own dipole and the other properties are unchecked.", "properties": {"barrier for holes": {"bar": "missed, with an error in a change of 0.63 eV, where 0.5 was allowed and predicting no change gives 1.03", "least_change_taken_as_resolved": "0.65 eV"}}, "failed": {"barrier for electrons": "an error in a change of 1.63 eV, against a bar of 0.50 and 1.60 for predicting no change"}}, "known_limit": "Against 12 measured cases on GaN and SiC, ten of this method's conduction edges were within about 0.8 eV, as often high as low. MgO's was about 3 eV too low, and that of an oxide of Al and Ti 1.5 eV too high. So a change in the barrier for electrons between insulators was no better than predicting none.", "caveats": ["By our own rule, a cell is partly crystallised if its cations' strongest Bragg peak is over half a perfect crystal's. Glassy ones have 0.15 to 0.4 of it, and some lie between.", "The hybrid's gaps of these glasses can miss those of real films by about 2 eV either way. Silica's is 9.9 eV against a measured 8.9 (Afanas'ev and Stesmans, 2000), and MgO's barriers on GaN are 2.3 eV for holes and 0.1 for electrons, against a measured 1.2 and 2.8 (Supardan and colleagues, 2019)."], "quench_ps": 14.4, "partly_crystallised": false, "density_g_cm3": 4.994, "optical_permittivity_zz": 3.814, "gap_ev": {"r2scan": 3.536, "hse06": 4.578, "dielectric_dependent_pbe0": 5.42, "dielectric_dependent_pbe0_with_vibrations": 5.314}, "cations": {"Y": {"anions_around": 6.111, "median_bond_angstrom": 2.288}, "Zn": {"anions_around": 4.0, "median_bond_angstrom": 1.976}}, "largest_force_left_ev_angstrom": 0.026, "structure_from_learned_potential": {"lattice_angstrom": [[11.689, 0.0, 0.0], [0.0, 11.689, 0.0], [0.0, 0.0, 11.689]], "sites_fractional": [["O", 0.7794, 0.6042, 0.6386], ["O", 0.293, 0.6986, 0.7544], ["Y", 0.5994, 0.8194, 0.2464], ["O", 0.3772, 0.27, 0.8906], ["O", 0.3597, 0.4969, 0.9596], ["Zn", 0.4018, 0.7888, 0.6639], ["O", 0.7606, 0.9575, 0.9735], ["Zn", 0.1998, 0.818, 0.5176], ["O", 0.2078, 0.6776, 0.2461], ["Y", 0.7127, 0.1407, 0.9507], ["O", 0.1516, 0.1844, 0.9183], ["Y", 0.18, 0.5566, 0.6775], ["O", 0.746, 0.7482, 0.1392], ["Zn", 0.3741, 0.8519, 0.0307], ["O", 0.1496, 0.0719, 0.4654], ["Zn", 0.0619, 0.4566, 0.1521], ["O", 0.9883, 0.5234, 0.2814], ["Zn", 0.9804, 0.5307, 0.8595], ["Y", 0.8904, 0.4604, 0.5582], ["O", 0.2789, 0.9712, 0.1184], ["O", 0.5238, 0.1453, 0.0293], ["O", 0.4351, 0.1878, 0.6087], ["Y", 0.6762, 0.6227, 0.0083], ["Y", 0.1395, 0.5629, 0.3862], ["Y", 0.5723, 0.1841, 0.2005], ["Y", 0.7305, 0.4615, 0.768], ["O", 0.052, 0.655, 0.7835], ["O", 0.9566, 0.8108, 0.261], ["Y", 0.9272, 0.7351, 0.6478], ["O", 0.4367, 0.7789, 0.1708], ["Y", 0.6043, 0.8973, 0.844], ["Y", 0.8531, 0.3724, 0.0261], ["Y", 0.3123, 0.2969, 0.7194], ["Y", 0.6109, 0.2066, 0.6868], ["Y", 0.3537, 0.7555, 0.3452], ["O", 0.2147, 0.8838, 0.3476], ["O", 0.1174, 0.9123, 0.8126], ["O", 0.2641, 0.6685, 0.4982], ["O", 0.0376, 0.4399, 0.9883], ["Y", 0.8658, 0.355, 0.2973], ["O", 0.2823, 0.2501, 0.3628], ["O", 0.8435, 0.8582, 0.7618], ["Y", 0.5199, 0.3632, 0.9856], ["Y", 0.4446, 0.5968, 0.8149], ["O", 0.7766, 0.4951, 0.1672], ["O", 0.479, 0.3411, 0.1849], ["O", 0.1601, 0.205, 0.6597], ["Y", 0.2552, 0.0697, 0.2883], ["Y", 0.3442, 0.6008, 0.1209], ["O", 0.0267, 0.5915, 0.5424], ["Y", 0.1392, 0.8403, 0.1584], ["O", 0.0738, 0.0478, 0.2417], ["O", 0.9629, 0.0799, 0.7185], ["Y", 0.4741, 0.9951, 0.5303], ["O", 0.4167, 0.5758, 0.3235], ["O", 0.3713, 0.467, 0.6908], ["O", 0.5896, 0.501, 0.8778], ["O", 0.8018, 0.8335, 0.5285], ["Y", 0.6479, 0.7297, 0.5374], ["Y", 0.4015, 0.5182, 0.5119], ["O", 0.9045, 0.1883, 0.9458], ["Zn", 0.4299, 0.24, 0.4428], ["O", 0.2262, 0.4511, 0.1602], ["O", 0.9199, 0.4057, 0.7432], ["Zn", 0.3163, 0.3259, 0.2201], ["O", 0.7721, 0.4795, 0.4061], ["Y", 0.2196, 0.37, 0.9722], ["Y", 0.7255, 0.0774, 0.3884], ["O", 0.9717, 0.3329, 0.4484], ["O", 0.3116, 0.9156, 0.5967], ["O", 0.7216, 0.3405, 0.6168], ["O", 0.7064, 0.2726, 0.0901], ["O", 0.6955, 0.9869, 0.2291], ["Y", 0.1421, 0.0132, 0.6557], ["O", 0.2412, 0.7445, 0.0148], ["Y", 0.5824, 0.4932, 0.2734], ["Y", 0.8084, 0.9939, 0.633], ["O", 0.5136, 0.8481, 0.4149], ["Y", 0.8373, 0.6416, 0.2766], ["O", 0.8835, 0.0569, 0.461], ["Y", 0.8429, 0.9068, 0.133], ["O", 0.6481, 0.0762, 0.5505], ["O", 0.514, 0.3854, 0.4385], ["O", 0.6607, 0.673, 0.3485], ["O", 0.0061, 0.9456, 0.0476], ["Y", 0.1358, 0.2575, 0.4812], ["O", 0.9758, 0.2988, 0.159], ["O", 0.2197, 0.4364, 0.5097], ["Y", 0.0226, 0.2507, 0.7917], ["O", 0.4973, 0.6447, 0.6158], ["O", 0.6863, 0.0646, 0.7759], ["O", 0.1647, 0.4021, 0.7894], ["O", 0.5378, 0.5524, 0.1073], ["Zn", 0.6713, 0.3539, 0.4662], ["O", 0.4339, 0.9461, 0.9108], ["O", 0.5662, 0.7278, 0.9], ["Y", 0.0172, 0.9502, 0.3952], ["O", 0.4739, 0.0996, 0.3549], ["O", 0.5534, 0.8714, 0.6604], ["Y", 0.947, 0.9656, 0.8705], ["O", 0.052, 0.8637, 0.5647], ["O", 0.2471, 0.2037, 0.1244], ["O", 0.7066, 0.2514, 0.335], ["Y", 0.0582, 0.1442, 0.0817], ["O", 0.8198, 0.5308, 0.9208], ["Zn", 0.1786, 0.7685, 0.8587], ["Y", 0.3435, 0.0995, 0.9824], ["O", 0.6564, 0.2929, 0.8493]]}, "structure_after_r2scan": {"lattice_angstrom": [[11.463, -0.048, 0.047], [-0.048, 11.688, 0.167], [0.047, 0.167, 11.907]], "sites_fractional": [["O", 0.7782, 0.6045, 0.6368], ["O", 0.2941, 0.696, 0.7554], ["Y", 0.6009, 0.8193, 0.2443], ["O", 0.3771, 0.2714, 0.8897], ["O", 0.3613, 0.4992, 0.9619], ["Zn", 0.404, 0.7848, 0.6609], ["O", 0.7599, 0.9572, 0.9723], ["Zn", 0.1997, 0.8174, 0.516], ["O", 0.2074, 0.6769, 0.2498], ["Y", 0.7084, 0.1404, 0.9471], ["O", 0.1513, 0.1814, 0.9185], ["Y", 0.1808, 0.5571, 0.6759], ["O", 0.7486, 0.7491, 0.1359], ["Zn", 0.3735, 0.8569, 0.0326], ["O", 0.1474, 0.0708, 0.4639], ["Zn", 0.0641, 0.4573, 0.1518], ["O", 0.9921, 0.5238, 0.279], ["Zn", 0.9829, 0.5249, 0.857], ["Y", 0.8869, 0.4623, 0.5587], ["O", 0.2765, 0.9745, 0.1206], ["O", 0.5194, 0.146, 0.0338], ["O", 0.4293, 0.186, 0.6066], ["Y", 0.6789, 0.6227, 0.0078], ["Y", 0.1397, 0.5581, 0.3909], ["Y", 0.5733, 0.1841, 0.1995], ["Y", 0.7294, 0.4588, 0.7692], ["O", 0.0521, 0.6534, 0.7808], ["O", 0.9545, 0.8109, 0.2611], ["Y", 0.9254, 0.7351, 0.6508], ["O", 0.4339, 0.7838, 0.173], ["Y", 0.6086, 0.8946, 0.8396], ["Y", 0.8532, 0.3729, 0.0314], ["Y", 0.3115, 0.2968, 0.7207], ["Y", 0.6076, 0.2061, 0.6843], ["Y", 0.354, 0.7542, 0.3455], ["O", 0.2125, 0.8833, 0.3501], ["O", 0.1151, 0.9067, 0.8096], ["O", 0.265, 0.6669, 0.5003], ["O", 0.0407, 0.4424, 0.9905], ["Y", 0.873, 0.3575, 0.302], ["O", 0.2798, 0.2489, 0.3601], ["O", 0.8356, 0.8559, 0.7622], ["Y", 0.5212, 0.3574, 0.986], ["Y", 0.4464, 0.5945, 0.8173], ["O", 0.7779, 0.4936, 0.1677], ["O", 0.4818, 0.3428, 0.1843], ["O", 0.1587, 0.202, 0.6611], ["Y", 0.2494, 0.0701, 0.2892], ["Y", 0.3435, 0.6047, 0.12], ["O", 0.0273, 0.5938, 0.5426], ["Y", 0.1375, 0.8412, 0.1622], ["O", 0.0662, 0.0426, 0.2405], ["O", 0.9608, 0.0775, 0.7218], ["Y", 0.4731, 0.9949, 0.5294], ["O", 0.4177, 0.5765, 0.3289], ["O", 0.3751, 0.467, 0.6935], ["O", 0.5929, 0.4998, 0.8849], ["O", 0.8055, 0.8393, 0.5274], ["Y", 0.6497, 0.7328, 0.532], ["Y", 0.4067, 0.5172, 0.5144], ["O", 0.9019, 0.1927, 0.9488], ["Zn", 0.4289, 0.239, 0.441], ["O", 0.2295, 0.4516, 0.157], ["O", 0.9201, 0.4053, 0.741], ["Zn", 0.316, 0.325, 0.2184], ["O", 0.7727, 0.479, 0.4046], ["Y", 0.2211, 0.3706, 0.9723], ["Y", 0.7212, 0.0752, 0.3886], ["O", 0.9803, 0.344, 0.4501], ["O", 0.3106, 0.9131, 0.5973], ["O", 0.7195, 0.3434, 0.6153], ["O", 0.6978, 0.2759, 0.0791], ["O", 0.6979, 0.9901, 0.2285], ["Y", 0.1422, 0.0095, 0.6546], ["O", 0.2388, 0.7468, 0.0162], ["Y", 0.5816, 0.492, 0.273], ["Y", 0.8082, 0.9962, 0.6325], ["O", 0.5175, 0.8513, 0.413], ["Y", 0.8392, 0.6415, 0.2722], ["O", 0.8827, 0.0633, 0.4615], ["Y", 0.8435, 0.9103, 0.1322], ["O", 0.6478, 0.0797, 0.5515], ["O", 0.5142, 0.3835, 0.4371], ["O", 0.6655, 0.6764, 0.348], ["O", 0.0079, 0.9458, 0.0446], ["Y", 0.1385, 0.2558, 0.4849], ["O", 0.9756, 0.2972, 0.1614], ["O", 0.2243, 0.433, 0.5164], ["Y", 0.0216, 0.2477, 0.7934], ["O", 0.5001, 0.6455, 0.6144], ["O", 0.6876, 0.0663, 0.7751], ["O", 0.1637, 0.4002, 0.7907], ["O", 0.5378, 0.5642, 0.1133], ["Zn", 0.6734, 0.3489, 0.464], ["O", 0.4378, 0.9507, 0.9125], ["O", 0.5668, 0.7254, 0.8982], ["Y", 0.01, 0.947, 0.3978], ["O", 0.4782, 0.1011, 0.3578], ["O", 0.5563, 0.8725, 0.6585], ["Y", 0.9442, 0.9595, 0.8698], ["O", 0.0505, 0.8641, 0.5665], ["O", 0.245, 0.2069, 0.1218], ["O", 0.7096, 0.2509, 0.3316], ["Y", 0.0563, 0.1429, 0.0806], ["O", 0.821, 0.5268, 0.9189], ["Zn", 0.1799, 0.7643, 0.8593], ["Y", 0.3408, 0.1005, 0.9824], ["O", 0.6487, 0.2902, 0.8424]]}, "run_times": ["r²SCAN and HSE06 on the channel's crystal in our DFT code (4 atoms): 11 s on 16 vCPUs (Intel Xeon).", "melt, quench and vibrations of the glass with PET-MAD, 6 runs (108 atoms): 1,676 to 2,705 s each on 4 vCPUs (AMD EPYC).", "r²SCAN relaxation of the glass in our DFT code, 6 runs (108 atoms): 111 to 340 s each on 16 vCPUs (Intel Xeon).", "levels of the glass in our DFT code, once with HSE06 and twice with dielectric-dependent PBE0, 6 runs (108 atoms): 413 to 805 s each on 16 vCPUs (Intel Xeon).", "melt and quench of the insulator on the channel with PET-MAD, 10 runs (285 atoms): 758 to 1,518 s each on 16 vCPUs (AMD EPYC, Intel Xeon).", "r²SCAN relaxation of the stack in our DFT code, 10 runs (375 atoms): 410 to 1,072 s each on 16 vCPUs (Intel Xeon)."]}